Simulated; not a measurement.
{"formula": "BaNiSi2", "space_group": "Pmmn", "property": "surface energy and work function", "of": {"face": "(0 1 0)", "termination": "Si, with BaNi at 1.26 Å beneath it as cut"}, "method": {"name": "r²SCAN on a slab", "program": "dft", "known_error": "In our r²SCAN tests, work functions were 0.2 eV too low on average and up to 0.7 (37 faces of 16 crystals), and five elements' mean surface energies within 21% of measurement; compounds' are untested."}, "notes": ["Those differ slightly, which adds to the error of any difference between the runs, and can by itself fail a check.", "The slab has no spin, so any moment that Ni would take up at the face is left out.", "The surface stress is rough: in our test on one face of a metal, it went from 0.8 to 1.9 N/m with the mesh and the thickness.", "The cut breaks 15.6 Ba–Si (3.29 Å), 7.8 Ba–Ba (4.06 Å), 7.8 Ni–Si (2.34 Å) and 7.8 Si–Si (2.61 Å) bonds per nm², besides 7.8 Ba–Ni (3.83 Å) contacts, for the two new faces together.", "The slab is bare and stoichiometric. A learned potential (PET-OMat) chose its cut and starting positions, from which r²SCAN relaxed it. A reconstruction may have been missed, and no other thickness was tried."], "caution": "Some of these results are doubtful; see the notes after them.", "values": {"surface_energy_J_per_m2": 1.1, "work_function_eV": 3.62, "tensile_surface_stress_averaged_over_directions_N_per_m": 0.6, "outer_atoms_move_out_from_slab_middle_A": {"Si": -0.24}}, "structure": {"origin_choice": 2, "cell": {"a": 3.932, "b": 6.473, "c": 6.508}, "sites": [["Ba", "2a", 0.25, 0.25, 0.113], ["Ni", "2b", 0.25, 0.75, 0.4275], ["Si", "4e", 0.25, 0.0555, 0.6197]], "relaxed_in": "r²SCAN", "starting_structure": "a calculated one from the Alexandria database", "slab": {"atoms": 16, "thickness_A": 12.9, "surface_cell": {"a": 3.93, "b": 6.51, "gamma": 90.0}}}, "ground_state": {"method": "r²SCAN", "program": "dft", "energy_above_hull_meV_per_atom": 0, "magnetic_order": "none"}, "notes_on_the_results": {"notes": ["The final run, on a finer mesh than the relaxation's, leaves forces of up to 0.08 eV/Å, so the moves are rough."]}, "run_times": {"this_property": ["The learned potential PET-OMat, first guess at the structure, which DFT may not use (8 atoms): 11 s on 4 vCPUs (AMD EPYC).", "The learned potential PET-OMat, screening and relaxations of candidate slabs, 3 runs (at most 112 atoms): from 24 s (1 face) to 1.8 min (13 faces) on 16 vCPUs (Intel Xeon), summing to 2.6 min.", "r²SCAN relaxation in a fixed cell (16 atoms, 60 k-points, cell with vacuum, 4 steps): 52 s on 4 vCPUs (Intel Xeon 6975P-C).", "r²SCAN single point (16 atoms, 126 k-points, cell with vacuum): 40 s on 4 vCPUs (AMD EPYC 9R45).", "r²SCAN single point (8 atoms, 1,260 k-points): 19 s on 4 vCPUs (AMD EPYC 9R45).", "r²SCAN relaxation in a fixed cell, 2 runs (cell with vacuum): 19 s (16 atoms, 60 k-points, 4 steps) and 59 s (24 atoms, 40 k-points, 6 steps) on 16 vCPUs (Intel Xeon).", "r²SCAN single point, 4 runs: from 14 s (8 atoms, 1,386 k-points) to 52 s (24 atoms, 84 k-points, cell with vacuum) on 16 vCPUs (Intel Xeon), summing to 1.9 min.", "Together these used 1.7 vCPU-hours.", "These runs were for 3 cuts of its faces together."]}}